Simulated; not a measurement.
{"formula": "C12H14MoO3Si", "space_group": "P-1", "property": "Bader charges", "method": {"name": "r²SCAN+rVV10, with Bader's analysis of the density", "program": "our DFT code", "known_error": "In our tests on over 100 crystals, our DFT code's and VASP's mean charges of an element differed by 0.01 e in the median, and by about 0.3 e at most, in perchlorates, where our DFT code's match a calculation with all the electrons."}, "notes": ["Sites are numbered by element in the order of the structure's list, and are given only where an element's atoms differ by 0.05 e or more.", "A Bader charge is not an oxidation state: in a salt it's usually smaller, and in an alloy it also counts how the atoms share the space.", "Our own script averages the atoms' charges, and gives any maximum of the density on a bond between two like atoms of a non-metal or metalloid to those atoms.", "The remaining notes are on the crystal's structure and ground state.", "In a crystal of molecules, the gap in r²SCAN+rVV10 was typically 35 to 45% narrower than by G₀W₀ in our tests."], "values": {"mean_charges_e": {"Mo": 1.31, "H": 0.06, "Si": 2.93, "C": -0.11, "O": -1.23}, "charges_of_unlike_sites_e": {"H1": 0.02, "H2": 0.03, "H3": 0.03, "H4": 0.08, "H5": 0.03, "H6": 0.03, "H7": 0.11, "H8": 0.11, "H9": 0.04, "H10": 0.04, "H11": 0.02, "H12": 0.1, "H13": 0.03, "H14": 0.12, "C1": -0.12, "C2": -0.13, "C3": 0.81, "C4": -0.81, "C5": -0.8, "C6": -0.12, "C7": -0.69, "C8": 0.79, "C9": -0.12, "C10": -0.13, "C11": 0.79, "C12": -0.8}, "mean_basin_volumes_Å3": {"Mo": 14.6, "H": 6.7, "Si": 4.5, "C": 12.0, "O": 20.0}}, "structure": {"cell": {"a": 6.272, "b": 6.747, "c": 16.049, "alpha": 83.94, "beta": 78.85, "gamma": 77.02}, "sites": [["Mo", "2i", 0.2511, 0.037, 0.3309], ["H", "2i", 0.048, 0.4289, 0.8585], ["H", "2i", 0.1018, 0.0914, 0.0326], ["H", "2i", 0.1236, 0.9488, 0.8878], ["H", "2i", 0.1463, 0.0884, 0.7257], ["H", "2i", 0.0851, 0.6042, 0.0348], ["H", "2i", 0.079, 0.1677, 0.1364], ["H", "2i", 0.1779, 0.1082, 0.5692], ["H", "2i", 0.1565, 0.7529, 0.4979], ["H", "2i", 0.2275, 0.439, 0.1083], ["H", "2i", 0.3841, 0.3839, 0.9087], ["H", "2i", 0.4009, 0.1192, 0.904], ["H", "2i", 0.4448, 0.361, 0.7494], ["H", "2i", 0.4696, 0.2118, 0.9921], ["H", "2i", 0.477, 0.374, 0.5936], ["Si", "2i", 0.2233, 0.7957, 0.1291], ["C", "2i", 0.0185, 0.1639, 0.6082], ["C", "2i", 0.0012, 0.8464, 0.3019], ["C", "2i", 0.0236, 0.2865, 0.3288], ["C", "2i", 0.0541, 0.0493, 0.1001], ["C", "2i", 0.1104, 0.5832, 0.1009], ["C", "2i", 0.1693, 0.7579, 0.4295], ["C", "2i", 0.2061, 0.776, 0.2487], ["C", "2i", 0.3896, 0.1565, 0.4064], ["C", "2i", 0.3777, 0.6865, 0.3776], ["C", "2i", 0.3947, 0.6949, 0.2889], ["C", "2i", 0.431, 0.1724, 0.2395], ["C", "2i", 0.48, 0.2319, 0.923], ["O", "2i", 0.1202, 0.5716, 0.6735], ["O", "2i", 0.4756, 0.2253, 0.4511], ["O", "2i", 0.4642, 0.7434, 0.8147]], "relaxed_in": "r²SCAN+rVV10", "starting_structure": "a measured one from the Crystallography Open Database"}, "ground_state": {"method": "r²SCAN+rVV10", "program": "our DFT code", "energy_above_hull_meV_per_atom": 300, "magnetic_order": "none"}, "notes_on_the_results": {"notes": ["The basins leave out 2% of the cell, where the density is under 0.001 electrons per bohr³.", "The remaining notes are on the crystal's structure and ground state.", "Its volume ends 9% smaller than in the measured structure from which it began. The calculation leaves out thermal and zero-point expansion."]}, "run_times": {"this_property": ["Our DFT code, r²SCAN+rVV10 single point with Bader charges (62 atoms, 60 k-points): 39 s on 16 vCPUs (AMD EPYC)."]}}